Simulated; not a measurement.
{"formula": "Ba2InCmTe5", "space_group": "Cmc2_1", "property": "relaxed structure and formation energy", "method": {"name": "r²SCAN+rVV10", "program": "dft", "known_error": "On compounds of Pa to Cm in our tests, with or without rVV10, it missed over 50 measured formation enthalpies by 0.07 to 0.08 eV per atom and 147 volumes by 2.2% on average."}, "notes": ["DFT took every step of the relaxation. No distortion of lower symmetry was looked for, except any that an order of spins or orbitals brings, so the crystal may be unstable against one.", "The values with spin–orbit coupling rest on a further run, with no atom moved and the spins started along c. All the others leave it out. With Pa to Cm we haven't tested the coupling's effect on the formation energy against measurement, and it can differ much between functionals and between programs.", "The hull is built from a list of measured and predicted phases of these elements, in the same method. Most of those were relaxed by a learned potential and then loosely by DFT, which in a few left the potential's cell as it was.", "In our tests the cohesive energies of Th to Cm missed by up to 1 eV per atom.", "The density takes Cm's mass number as 247.", "A label such as Ba1 counts that element's sites, in the structure's order.", "Our list of phases has no other structure of this formula, so none was compared.", "Nearly all the compounds of Cm from which the hull is built are copies of like elements' compounds, so a missing competing phase is likelier than usual.", "Curium has no stable isotope, so this crystal is radioactive.", "Its gap is called direct or indirect in the zone of the magnetic cell, which is twice as large as the crystal's primitive cell and folds its bands.", "Without spin–orbit coupling, a narrow gap in r²SCAN+rVV10 of a compound of Sb, Te, Hg or Tl can be too wide as well as too narrow.", "With spin–orbit coupling a gap in r²SCAN+rVV10 is usually too narrow, so it needn't be nearer the real one than the gap without.", "r²SCAN+rVV10 can choose the wrong magnetic order, or give one to a crystal that really has none."], "caution": "Some of these results are doubtful; see the notes after them.", "structure": {"cell": {"a": 4.575, "b": 20.319, "c": 14.181}, "sites": [["Ba", "4a", 0, 0.1183, 0], ["Ba", "4a", 0, 0.1293, 0.3656], ["In", "4a", 0, 0.4437, 0.248], ["Cm", "4a", 0, 0.2086, 0.6648], ["Te", "4a", 0, 0.0473, 0.6312], ["Te", "4a", 0, 0.2922, 0.0182], ["Te", "4a", 0, 0.3109, 0.3205], ["Te", "4a", 0, 0.3575, 0.6807], ["Te", "4a", 0, 0.4958, 0.9202]], "relaxed_in": "r²SCAN+rVV10", "before_relaxation": {"source": "a guess, made by putting other elements into another crystal's structure, with its cell estimated from like compounds, by learned potentials and a fit to DFT's volumes", "space_group": "Cmc2_1", "cell": {"a": 4.605, "b": 20.407, "c": 14.306}, "sites": [["Ba", "4a", 0, 0.1191, 0], ["Ba", "4a", 0, 0.1294, 0.3654], ["In", "4a", 0, 0.4438, 0.2455], ["Cm", "4a", 0, 0.2088, 0.6629], ["Te", "4a", 0, 0.0483, 0.6279], ["Te", "4a", 0, 0.2925, 0.0179], ["Te", "4a", 0, 0.311, 0.3178], ["Te", "4a", 0, 0.3565, 0.6804], ["Te", "4a", 0, 0.4961, 0.9181]]}}, "values": {"formation_energy_eV_per_atom": -1.535, "energy_above_hull_meV_per_atom": 0, "cohesive_energy_eV_per_atom": 4.17, "band_gap_eV": 1.01, "gap_is_direct": true, "least_direct_gap_eV": 1.01, "density_g_per_cm3": 6.42, "volume_Å3_per_atom": 36.62, "magnetic_order": "antiferromagnetic", "kind_of_order_is_decided_in_this_method": true, "net_moment_μB_per_formula_unit": 0.0, "formation_energy_with_spin_orbit_eV_per_atom": -1.522, "band_gap_with_spin_orbit_eV": 0.78, "dimensions_of_bonding": 3, "is_polar": true, "nearest_neighbours_Å": {"In–Te": 2.73, "Cm–Te": 3.04, "Ba–Te": 3.47}, "neighbours": {"Ba1 and Ba2": "8 Te at 3.47 to 4.12 Å [more Te from 4.89 Å]", "In": "4 Te (1 at 2.73, 2 at 2.83 and 1 at 2.89 Å) [InTe₄, with angles of 96, 106, 108 and 120°]", "Cm": "6 Te at 3.04 to 3.31 Å [CmTe₆ octahedron, angles 84 to 95°]", "Te1": "2 In at 2.83 Å (108° apart), 1 Cm at 3.31 Å and 2 Ba at 3.84 and 4.12 Å", "Te2": "2 Cm at 3.09 Å (95° apart) and 3 Ba (2 at 3.53 and 1 at 3.54 Å)", "Te3": "1 In at 2.89 Å, 2 Cm at 3.20 Å and 3 Ba (2 at 3.71 and 1 at 3.74 Å)", "Te4": "1 Cm at 3.04 Å and 4 Ba (2 at 3.47 and 2 at 3.49 Å)", "Te5": "1 In at 2.73 Å and 4 Ba (2 at 3.50 and 2 at 3.57 Å)"}, "lowest_mixture_of_other_formulas": [{"formula": "BaCm2Te4", "space_group": "Pnma", "share_of_atoms": 0.389, "formation_energy_eV_per_atom": -1.742, "structure_is_by_analogy": true}, {"formula": "BaIn2Te4", "space_group": "Cccm", "share_of_atoms": 0.389, "formation_energy_eV_per_atom": -0.959, "structure_is_from": "the Materials Project"}, {"formula": "BaTe", "space_group": "Fm-3m", "share_of_atoms": 0.222, "formation_energy_eV_per_atom": -2.114, "structure_is_from": "the Materials Project"}], "energy_above_that_mixture_meV_per_atom": -15}, "notes_on_the_results": {"notes": ["Through its 8 Te, Ba1 shares faces with 3 Ba, edges with 3 Ba, 2 In and 3 Cm, and corners with 4 Ba, 2 In and 3 Cm. Through its 8 Te, Ba2 shares faces with 3 Ba and 1 Cm, edges with 3 Ba and 2 Cm, and corners with 4 Ba, 5 In and 2 Cm. Through its 4 Te, In shares edges with 2 Ba and 2 Cm, and corners with 7 Ba and 2 In (In–Te–In 108°). Through its 6 Te, Cm shares a face with 1 Ba, edges with 5 Ba, 2 In and 2 Cm, and corners with 5 Ba.", "The formation energy is relative to bcc Ba, fcc In, antiferromagnetic distorted double hcp Cm and trigonal Te.", "The relaxed crystal is itself among the listed phases, one built by analogy with a form of Ba₂SmInTe₅.", "Its band edges weren't searched for again with spin–orbit coupling, so its gap with that may be too wide."]}, "run_times": {"relaxation_and_ground_state": ["r²SCAN+rVV10 single point (18 atoms, 20 k-points, spin-polarised): 6.8 min on 4 vCPUs (Intel Xeon).", "r²SCAN+rVV10 single point, 9 runs (spin-polarised): from 63 s (18 atoms, 40 k-points, light settings) to 7.0 min (36 atoms, 20 k-points, light settings) on 16 vCPUs (Intel Xeon), summing to 25 min.", "r²SCAN+rVV10 relaxation, 4 runs (spin-polarised): from 4.9 min (18 atoms, 81 k-points, 2 steps) to 17 min (36 atoms, 40 k-points, 2 steps) on 16 vCPUs (Intel Xeon), summing to 35 min.", "r²SCAN+rVV10 single point with band energies, 3 runs (36 atoms, spin-polarised): from 4.2 min (6 k-points, bands at 11 k-points) to 17 min (40 k-points, bands at 28 k-points) on 16 vCPUs (Intel Xeon), summing to 30 min.", "r²SCAN+rVV10+SOC single point with band energies (36 atoms, 6 k-points, bands at 11 k-points): 32 min on 16 vCPUs (Intel Xeon).", "Together these used 33 vCPU-hours."]}}